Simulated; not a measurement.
{"material": "amorphous Ti₀.₈B₀.₂O₁.₃₈N₀.₃₅ on GaN", "family": "amorphous insulators on GaN and silicon carbide", "design": {"channel": "GaN", "host": "Ti", "guest": "B", "share": 0.2, "nitrogen": 0.2}, "what": "one periodic stack of amorphous Ti₀.₈B₀.₂O₁.₃₈N₀.₃₅ and GaN(0001), with two interfaces", "formula": "Ga120Ti36B9H18N137O69", "method": "Quenched from the melt with the learned potential PET-MAD, and partly relaxed in r²SCAN with the channel's inner planes held. The barriers use this stack's line-up, HSE06 edges for the channel, and dielectric-dependent PBE0 edges for the vibrating glass. The channel is two mirrored halves, whose backs are capped with hydrogen and face each other across a gap.", "check_against_measurements": {"summary": "Barriers for holes were compared with 18 photoemission values from three groups, mostly of simple oxides on GaN. A change of insulator within one group's values was 0.63 eV off, against 1.03 eV for predicting no change, but among the metal oxides alone it was hardly better than predicting no change. Barriers for electrons failed the same check (1.6 eV off, no better than no change), and oxynitrides, the interface's own dipole and the other properties are unchecked.", "properties": {"barrier for holes": {"bar": "missed, with an error in a change of 0.63 eV, where 0.5 was allowed and predicting no change gives 1.03", "least_change_taken_as_resolved": "0.65 eV"}}, "failed": {"barrier for electrons": "an error in a change of 1.63 eV, against a bar of 0.50 and 1.60 for predicting no change"}}, "known_limit": "Against 12 measured cases on GaN and SiC, ten of this method's conduction edges were within about 0.8 eV, as often high as low. MgO's was about 3 eV too low, and that of an oxide of Al and Ti 1.5 eV too high. So a change in the barrier for electrons between insulators was no better than predicting none.", "caveats": ["By our own rule, a cell is partly crystallised if its cations' strongest Bragg peak is over half a perfect crystal's. Glassy ones have 0.15 to 0.4 of it, and some lie between.", "The hybrid's gaps of these glasses can miss those of real films by about 2 eV either way. Silica's is 9.9 eV against a measured 8.9 (Afanas'ev and Stesmans, 2000), and MgO's barriers on GaN are 2.3 eV for holes and 0.1 for electrons, against a measured 1.2 and 2.8 (Supardan and colleagues, 2019)."], "against_photoemission": "This very pair wasn't compared. In the check's TiO₂ on GaN, the insulator's conduction edge over the channel's valence edge is 0.53 eV above one group's measured value, and the barrier for holes is 0.34 eV above one group's measured value. Nitrogen moves the valence edge, and this design may miss by another amount.", "quench_ps": 13.8, "partly_crystallised": false, "strongest_bragg_peak_of_the_cations": 0.198, "barriers_ev": {"electrons": 0.627, "holes": 0.194}, "r2scan_gap_at_one_k_point_ev": 1.964, "largest_force_left_ev_angstrom": 0.474, "structure_from_learned_potential": {"lattice_angstrom": [[9.567, 5.524, 0.0], [-9.567, 5.524, 0.0], [0.0, 0.0, 46.558]], "sites_fractional": [["Ga", 0.0023, 0.5033, 0.6004], ["Ga", 0.1648, 0.8382, 0.6012], ["Ga", 0.9963, 0.0016, 0.6028], ["Ga", 0.164, 0.334, 0.6019], ["Ga", 0.336, 0.676, 0.6012], ["Ga", 0.3282, 0.1658, 0.6033], ["Ga", 0.4959, 0.5053, 0.6037], ["Ga", 0.6687, 0.8387, 0.6021], ["Ga", 0.5, 0.0118, 0.6032], ["Ga", 0.6691, 0.342, 0.603], ["Ga", 0.8356, 0.6719, 0.6017], ["Ga", 0.8287, 0.171, 0.6023], ["N", 0.1693, 0.6729, 0.5874], ["N", 0.3321, 0.0036, 0.5883], ["N", 0.164, 0.1666, 0.5882], ["N", 0.3299, 0.5046, 0.5892], ["N", 0.5046, 0.8435, 0.5889], ["N", 0.4966, 0.3373, 0.5908], ["N", 0.6651, 0.6689, 0.589], ["N", 0.832, 0.0052, 0.5889], ["N", 0.6629, 0.1739, 0.5883], ["N", 0.8362, 0.5057, 0.5878], ["N", 0.9986, 0.8375, 0.5881], ["N", 0.9979, 0.3335, 0.5885], ["Ga", 0.1673, 0.6676, 0.5462], ["Ga", 0.3335, 0.0006, 0.5467], ["Ga", 0.1664, 0.1661, 0.5468], ["Ga", 0.3329, 0.5004, 0.547], ["Ga", 0.5011, 0.8352, 0.5469], ["Ga", 0.4993, 0.3337, 0.5477], ["Ga", 0.6663, 0.6667, 0.547], ["Ga", 0.8334, 0.0008, 0.5469], ["Ga", 0.6658, 0.1673, 0.5468], ["Ga", 0.8335, 0.5006, 0.5464], ["Ga", 0.9998, 0.8338, 0.5465], ["Ga", 0.9997, 0.3328, 0.5466], ["N", 0.0, 0.5, 0.5331], ["N", 0.1667, 0.8333, 0.5331], ["N", 0.0, 0.0, 0.5331], ["N", 0.1667, 0.3333, 0.5331], ["N", 0.3333, 0.6667, 0.5331], ["N", 0.3333, 0.1667, 0.5331], ["N", 0.5, 0.5, 0.5331], ["N", 0.6667, 0.8333, 0.5331], ["N", 0.5, 0.0, 0.5331], ["N", 0.6667, 0.3333, 0.5331], ["N", 0.8333, 0.6667, 0.5331], ["N", 0.8333, 0.1667, 0.5331], ["Ga", 0.0, 0.5, 0.4911], ["Ga", 0.1667, 0.8333, 0.4911], ["Ga", 0.0, 0.0, 0.4911], ["Ga", 0.1667, 0.3333, 0.4911], ["Ga", 0.3333, 0.6667, 0.4911], ["Ga", 0.3333, 0.1667, 0.4911], ["Ga", 0.5, 0.5, 0.4911], ["Ga", 0.6667, 0.8333, 0.4911], ["Ga", 0.5, 0.0, 0.4911], ["Ga", 0.6667, 0.3333, 0.4911], ["Ga", 0.8333, 0.6667, 0.4911], ["Ga", 0.8333, 0.1667, 0.4911], ["N", 0.1667, 0.6667, 0.4773], ["N", 0.3333, 1.0, 0.4773], ["N", 0.1667, 0.1667, 0.4773], ["N", 0.3333, 0.5, 0.4773], ["N", 0.5, 0.8333, 0.4773], ["N", 0.5, 0.3333, 0.4773], ["N", 0.6667, 0.6667, 0.4773], ["N", 0.8333, 1.0, 0.4773], ["N", 0.6667, 0.1667, 0.4773], ["N", 0.8333, 0.5, 0.4773], ["N", 0.0, 0.8333, 0.4773], ["N", 1.0, 0.3333, 0.4773], ["Ga", 0.1667, 0.6667, 0.4353], ["Ga", 0.3333, 1.0, 0.4353], ["Ga", 0.1667, 0.1667, 0.4353], ["Ga", 0.3333, 0.5, 0.4353], ["Ga", 0.5, 0.8333, 0.4353], ["Ga", 0.5, 0.3333, 0.4353], ["Ga", 0.6667, 0.6667, 0.4353], ["Ga", 0.8333, 1.0, 0.4353], ["Ga", 0.6667, 0.1667, 0.4353], ["Ga", 0.8333, 0.5, 0.4353], ["Ga", 0.0, 0.8333, 0.4353], ["Ga", 1.0, 0.3333, 0.4353], ["N", 0.0, 0.5, 0.4215], ["N", 0.1667, 0.8333, 0.4215], ["N", 0.0, 0.0, 0.4215], ["N", 0.1667, 0.3333, 0.4215], ["N", 0.3333, 0.6667, 0.4215], ["N", 0.3333, 0.1667, 0.4215], ["N", 0.5, 0.5, 0.4215], ["N", 0.6667, 0.8333, 0.4215], ["N", 0.5, 0.0, 0.4215], ["N", 0.6667, 0.3333, 0.4215], ["N", 0.8333, 0.6667, 0.4215], ["N", 0.8333, 0.1667, 0.4215], ["Ga", 0.0, 0.5, 0.3795], ["Ga", 0.1667, 0.8333, 0.3795], ["Ga", 0.0, 0.0, 0.3795], ["Ga", 0.1667, 0.3333, 0.3795], ["Ga", 0.3333, 0.6667, 0.3795], ["Ga", 0.3333, 0.1667, 0.3795], ["Ga", 0.5, 0.5, 0.3795], ["Ga", 0.6667, 0.8333, 0.3795], ["Ga", 0.5, 0.0, 0.3795], ["Ga", 0.6667, 0.3333, 0.3795], ["Ga", 0.8333, 0.6667, 0.3795], ["Ga", 0.8333, 0.1667, 0.3795], ["N", 0.1667, 0.6667, 0.3658], ["N", 0.3333, 1.0, 0.3658], ["N", 0.1667, 0.1667, 0.3658], ["N", 0.3333, 0.5, 0.3658], ["N", 0.5, 0.8333, 0.3658], ["N", 0.5, 0.3333, 0.3658], ["N", 0.6667, 0.6667, 0.3658], ["N", 0.8333, 1.0, 0.3658], ["N", 0.6667, 0.1667, 0.3658], ["N", 0.8333, 0.5, 0.3658], ["N", 0.0, 0.8333, 0.3658], ["N", 1.0, 0.3333, 0.3658], ["H", 0.3333, 1.0, 0.3438], ["H", 0.1667, 0.1667, 0.3438], ["H", 0.3333, 0.5, 0.3438], ["H", 0.5, 0.8333, 0.3438], ["H", 0.6667, 0.6667, 0.3438], ["H", 0.6667, 0.1667, 0.3438], ["H", 0.8333, 0.5, 0.3438], ["H", 0.0, 0.8333, 0.3438], ["H", 1.0, 0.3333, 0.3438], ["Ga", 0.0003, 0.5048, 0.0019], ["Ga", 0.1709, 0.8335, 0.9999], ["Ga", 0.9978, 0.0007, 0.9996], ["Ga", 0.1643, 0.33, 0.0012], ["Ga", 0.3334, 0.6668, 0.0008], ["Ga", 0.3246, 0.1575, 0.9951], ["Ga", 0.5005, 0.4981, 0.0063], ["Ga", 0.6679, 0.8362, 0.0004], ["Ga", 0.5022, 0.002, 0.0019], ["Ga", 0.6744, 0.3327, 0.9978], ["Ga", 0.8366, 0.6697, 0.0002], ["Ga", 0.8322, 0.1639, 0.0001], ["N", 0.1688, 0.6677, 0.0152], ["N", 0.334, 0.0032, 0.0134], ["N", 0.1683, 0.1645, 0.0137], ["N", 0.3334, 0.4986, 0.014], ["N", 0.4993, 0.8321, 0.0139], ["N", 0.4986, 0.3271, 0.0094], ["N", 0.6662, 0.6667, 0.0139], ["N", 0.8336, 0.9999, 0.0151], ["N", 0.6699, 0.1699, 0.0149], ["N", 0.8303, 0.501, 0.0141], ["N", 0.0043, 0.8362, 0.0131], ["N", 0.9991, 0.3349, 0.0132], ["Ga", 0.167, 0.6674, 0.0564], ["Ga", 0.333, 0.0007, 0.0553], ["Ga", 0.1672, 0.1654, 0.0553], ["Ga", 0.3319, 0.5, 0.0566], ["Ga", 0.5001, 0.8334, 0.0559], ["Ga", 0.4995, 0.3295, 0.0552], ["Ga", 0.6684, 0.6685, 0.0564], ["Ga", 0.834, 0.0006, 0.0562], ["Ga", 0.6679, 0.1675, 0.056], ["Ga", 0.8325, 0.4999, 0.0558], ["Ga", 0.0013, 0.8344, 0.0554], ["Ga", 0.9992, 0.333, 0.0556], ["N", 0.0, 0.5, 0.0695], ["N", 0.1667, 0.8333, 0.0695], ["N", 0.0, 0.0, 0.0695], ["N", 0.1667, 0.3333, 0.0695], ["N", 0.3333, 0.6667, 0.0695], ["N", 0.3333, 0.1667, 0.0695], ["N", 0.5, 0.5, 0.0695], ["N", 0.6667, 0.8333, 0.0695], ["N", 0.5, 0.0, 0.0695], ["N", 0.6667, 0.3333, 0.0695], ["N", 0.8333, 0.6667, 0.0695], ["N", 0.8333, 0.1667, 0.0695], ["Ga", 0.0, 0.5, 0.1116], ["Ga", 0.1667, 0.8333, 0.1116], ["Ga", 0.0, 0.0, 0.1116], ["Ga", 0.1667, 0.3333, 0.1116], ["Ga", 0.3333, 0.6667, 0.1116], ["Ga", 0.3333, 0.1667, 0.1116], ["Ga", 0.5, 0.5, 0.1116], ["Ga", 0.6667, 0.8333, 0.1116], ["Ga", 0.5, 0.0, 0.1116], ["Ga", 0.6667, 0.3333, 0.1116], ["Ga", 0.8333, 0.6667, 0.1116], ["Ga", 0.8333, 0.1667, 0.1116], ["N", 0.1667, 0.6667, 0.1253], ["N", 0.3333, 1.0, 0.1253], ["N", 0.1667, 0.1667, 0.1253], ["N", 0.3333, 0.5, 0.1253], ["N", 0.5, 0.8333, 0.1253], ["N", 0.5, 0.3333, 0.1253], ["N", 0.6667, 0.6667, 0.1253], ["N", 0.8333, 1.0, 0.1253], ["N", 0.6667, 0.1667, 0.1253], ["N", 0.8333, 0.5, 0.1253], ["N", 0.0, 0.8333, 0.1253], ["N", 1.0, 0.3333, 0.1253], ["Ga", 0.1667, 0.6667, 0.1674], ["Ga", 0.3333, 1.0, 0.1674], ["Ga", 0.1667, 0.1667, 0.1674], ["Ga", 0.3333, 0.5, 0.1674], ["Ga", 0.5, 0.8333, 0.1674], ["Ga", 0.5, 0.3333, 0.1674], ["Ga", 0.6667, 0.6667, 0.1674], ["Ga", 0.8333, 1.0, 0.1674], ["Ga", 0.6667, 0.1667, 0.1674], ["Ga", 0.8333, 0.5, 0.1674], ["Ga", 0.0, 0.8333, 0.1674], ["Ga", 1.0, 0.3333, 0.1674], ["N", 0.0, 0.5, 0.1811], ["N", 0.1667, 0.8333, 0.1811], ["N", 0.0, 0.0, 0.1811], ["N", 0.1667, 0.3333, 0.1811], ["N", 0.3333, 0.6667, 0.1811], ["N", 0.3333, 0.1667, 0.1811], ["N", 0.5, 0.5, 0.1811], ["N", 0.6667, 0.8333, 0.1811], ["N", 0.5, 0.0, 0.1811], ["N", 0.6667, 0.3333, 0.1811], ["N", 0.8333, 0.6667, 0.1811], ["N", 0.8333, 0.1667, 0.1811], ["Ga", 0.0, 0.5, 0.2231], ["Ga", 0.1667, 0.8333, 0.2231], ["Ga", 0.0, 0.0, 0.2231], ["Ga", 0.1667, 0.3333, 0.2231], ["Ga", 0.3333, 0.6667, 0.2231], ["Ga", 0.3333, 0.1667, 0.2231], ["Ga", 0.5, 0.5, 0.2231], ["Ga", 0.6667, 0.8333, 0.2231], ["Ga", 0.5, 0.0, 0.2231], ["Ga", 0.6667, 0.3333, 0.2231], ["Ga", 0.8333, 0.6667, 0.2231], ["Ga", 0.8333, 0.1667, 0.2231], ["N", 0.1667, 0.6667, 0.2369], ["N", 0.3333, 1.0, 0.2369], ["N", 0.1667, 0.1667, 0.2369], ["N", 0.3333, 0.5, 0.2369], ["N", 0.5, 0.8333, 0.2369], ["N", 0.5, 0.3333, 0.2369], ["N", 0.6667, 0.6667, 0.2369], ["N", 0.8333, 1.0, 0.2369], ["N", 0.6667, 0.1667, 0.2369], ["N", 0.8333, 0.5, 0.2369], ["N", 0.0, 0.8333, 0.2369], ["N", 1.0, 0.3333, 0.2369], ["H", 0.3333, 1.0, 0.2588], ["H", 0.1667, 0.1667, 0.2588], ["H", 0.3333, 0.5, 0.2588], ["H", 0.5, 0.8333, 0.2588], ["H", 0.6667, 0.6667, 0.2588], ["H", 0.6667, 0.1667, 0.2588], ["H", 0.8333, 0.5, 0.2588], ["H", 0.0, 0.8333, 0.2588], ["H", 1.0, 0.3333, 0.2588], ["O", 0.6614, 0.6974, 0.688], ["B", 0.4123, 0.7608, 0.7206], ["Ti", 0.6065, 0.5732, 0.7177], ["O", 0.3389, 0.8753, 0.7781], ["O", 0.708, 0.0337, 0.9129], ["O", 0.9172, 0.6711, 0.8044], ["O", 0.429, 0.4551, 0.7111], ["Ti", 0.7439, 0.2978, 0.8276], ["O", 0.2914, 0.1272, 0.6425], ["O", 0.3724, 0.1638, 0.8459], ["O", 0.3532, 0.3948, 0.8375], ["O", 0.2798, 0.126, 0.9541], ["O", 0.889, 0.8088, 0.8597], ["N", 0.1261, 0.1073, 0.8545], ["O", 0.8173, 0.8486, 0.9115], ["N", 0.5619, 0.7848, 0.8592], ["Ti", 0.1826, 0.2526, 0.8242], ["Ti", 0.8767, 0.4483, 0.932], ["O", 0.9903, 0.1123, 0.9109], ["B", 0.4189, 0.869, 0.6467], ["O", 0.0802, 0.5396, 0.77], ["Ti", 0.6062, 0.7761, 0.7789], ["Ti", 0.5157, 0.6844, 0.6632], ["O", 0.673, 0.8251, 0.6431], ["O", 0.2098, 0.5637, 0.871], ["N", 0.6666, 0.1679, 0.8592], ["O", 0.2979, 0.6804, 0.7396], ["B", 0.4926, 0.8501, 0.858], ["O", 0.4407, 0.2819, 0.7657], ["Ti", 0.1849, 0.6683, 0.9431], ["O", 0.9463, 0.8649, 0.6987], ["O", 0.1268, 0.6693, 0.6946], ["O", 0.0703, 0.7348, 0.8608], ["O", 0.7276, 0.5073, 0.7522], ["Ti", 0.963, 0.9944, 0.878], ["Ti", 0.891, 0.6394, 0.8427], ["O", 0.0511, 0.1885, 0.6927], ["O", 0.6152, 0.6773, 0.7495], ["Ti", 0.0643, 0.4582, 0.8396], ["O", 0.0579, 0.7492, 0.75], ["O", 0.0057, 0.9804, 0.7423], ["N", 0.6014, 0.3318, 0.8151], ["Ti", 0.8166, 0.9839, 0.9389], ["O", 0.866, 0.5796, 0.9117], ["O", 0.7252, 0.5058, 0.7022], ["O", 0.7468, 0.1181, 0.6965], ["Ti", 0.2262, 0.741, 0.8692], ["N", 0.8867, 0.2098, 0.7458], ["O", 0.5535, 0.3401, 0.8791], ["Ti", 0.5128, 0.3865, 0.8439], ["O", 0.4296, 0.6858, 0.7916], ["O", 0.2582, 0.0497, 0.7583], ["O", 0.166, 0.3099, 0.9625], ["N", 0.8943, 0.4671, 0.8424], ["Ti", 0.7266, 0.2433, 0.6673], ["O", 0.1525, 0.8142, 0.6408], ["B", 0.7603, 0.5191, 0.6478], ["O", 0.2534, 0.7855, 0.9086], ["O", 0.3074, 0.6413, 0.9616], ["Ti", 0.161, 0.6731, 0.6562], ["O", 0.1957, 0.6516, 0.8222], ["Ti", 0.1537, 0.1875, 0.9372], ["Ti", 0.896, 0.7511, 0.9265], ["Ti", 0.135, 0.404, 0.8955], ["O", 0.4223, 0.6982, 0.6967], ["O", 0.6736, 0.9698, 0.7745], ["O", 0.0042, 0.5554, 0.9638], ["Ti", 0.2412, 0.3122, 0.7126], ["O", 0.1321, 0.4213, 0.7162], ["O", 0.5249, 0.035, 0.9639], ["Ti", 0.4163, 0.9952, 0.7464], ["O", 0.7161, 0.7839, 0.8078], ["O", 0.2725, 0.1865, 0.6916], ["N", 0.5054, 0.9027, 0.7292], ["O", 0.0469, 0.5172, 0.6387], ["Ti", 0.2714, 0.695, 0.786], ["O", 0.812, 0.1424, 0.9607], ["Ti", 0.3795, 0.0908, 0.6778], ["O", 0.2366, 0.328, 0.9092], ["Ti", 0.6574, 0.1413, 0.9389], ["O", 0.4058, 0.8975, 0.8579], ["O", 0.8008, 0.2902, 0.9104], ["N", 0.472, 0.0051, 0.6458], ["Ti", 0.9322, 0.5927, 0.771], ["O", 0.075, 0.8854, 0.9225], ["O", 0.7894, 0.9278, 0.7214], ["B", 0.9127, 0.9283, 0.7208], ["O", 0.2279, 0.2507, 0.7469], ["B", 0.6771, 0.0943, 0.7812], ["O", 0.8906, 0.3657, 0.6846], ["O", 0.4742, 0.5355, 0.6427], ["B", 0.2871, 0.1912, 0.7668], ["N", 0.997, 0.3088, 0.8688], ["O", 0.5515, 0.2013, 0.6885], ["O", 0.788, 0.1751, 0.6401], ["Ti", 0.6111, 0.322, 0.7747], ["O", 0.8298, 0.0128, 0.8616], ["N", 0.0675, 0.3361, 0.8103], ["Ti", 0.841, 0.8225, 0.6627], ["O", 0.1646, 0.2979, 0.6405], ["O", 0.2276, 0.1873, 0.7945], ["B", 0.7892, 0.498, 0.7256], ["Ti", 0.7062, 0.0272, 0.7305], ["O", 0.7728, 0.171, 0.8024], ["O", 0.9097, 0.4981, 0.7306], ["Ti", 0.948, 0.3213, 0.7785], ["Ti", 0.1372, 0.1478, 0.659], ["O", 0.4943, 0.0967, 0.9145], ["Ti", 0.4928, 0.1547, 0.8773], ["O", 0.8362, 0.6943, 0.9618], ["N", 0.275, 0.0547, 0.8895], ["N", 0.5965, 0.1396, 0.7642], ["Ti", 0.7095, 0.7665, 0.8462], ["O", 0.6883, 0.8552, 0.9618], ["O", 0.8287, 0.3988, 0.785], ["N", 0.7012, 0.3825, 0.6434], ["O", 0.7186, 0.3331, 0.9586], ["N", 0.9776, 0.9805, 0.6438], ["Ti", 0.9413, 0.2604, 0.7061], ["Ti", 0.1143, 0.5712, 0.7254], ["Ti", 0.8051, 0.1618, 0.8809], ["O", 0.6782, 0.579, 0.8463], ["N", 0.8242, 0.659, 0.644], ["O", 0.0693, 0.4878, 0.9207], ["O", 0.9857, 0.0266, 0.9607], ["N", 0.3618, 0.7273, 0.6434], ["Ti", 0.2733, 0.9786, 0.9238], ["B", 0.2499, 0.1051, 0.8626], ["O", 0.2117, 0.8304, 0.9613], ["Ti", 0.1329, 0.9223, 0.7321], ["N", 0.2997, 0.9662, 0.7099]]}, "structure_after_r2scan": {"lattice_angstrom": [[9.567, 5.524, 0.0], [-9.567, 5.524, 0.0], [0.0, 0.0, 46.558]], "sites_fractional": [["Ga", 0.0029, 0.5018, 0.6003], ["Ga", 0.1643, 0.8356, 0.6017], ["Ga", 0.9976, 0.0014, 0.6031], ["Ga", 0.1644, 0.3322, 0.6021], ["Ga", 0.3353, 0.6735, 0.6019], ["Ga", 0.3286, 0.1636, 0.6038], ["Ga", 0.4963, 0.5047, 0.6041], ["Ga", 0.6683, 0.8369, 0.602], ["Ga", 0.4989, 0.0088, 0.6041], ["Ga", 0.6705, 0.3404, 0.6039], ["Ga", 0.8356, 0.6698, 0.6014], ["Ga", 0.8289, 0.1691, 0.603], ["N", 0.1697, 0.6715, 0.5874], ["N", 0.3318, 0.0014, 0.5886], ["N", 0.1655, 0.1659, 0.5883], ["N", 0.3302, 0.5033, 0.5893], ["N", 0.5038, 0.8415, 0.5892], ["N", 0.4978, 0.3363, 0.5913], ["N", 0.6652, 0.6678, 0.5889], ["N", 0.8321, 0.004, 0.5891], ["N", 0.6629, 0.1719, 0.589], ["N", 0.8363, 0.5037, 0.5878], ["N", 0.999, 0.8363, 0.5882], ["N", 0.9979, 0.3313, 0.5886], ["Ga", 0.1675, 0.6677, 0.5463], ["Ga", 0.3334, 0.0004, 0.5471], ["Ga", 0.1667, 0.166, 0.547], ["Ga", 0.3329, 0.5004, 0.5472], ["Ga", 0.5008, 0.8351, 0.5472], ["Ga", 0.4995, 0.3336, 0.5481], ["Ga", 0.6662, 0.6665, 0.547], ["Ga", 0.8335, 0.0008, 0.5471], ["Ga", 0.6657, 0.1672, 0.5473], ["Ga", 0.8335, 0.5003, 0.5465], ["Ga", 0.0001, 0.8339, 0.5467], ["Ga", 0.9997, 0.3324, 0.5468], ["N", 0.0, 0.5, 0.5331], ["N", 0.1667, 0.8333, 0.5331], ["N", 0.0, 0.0, 0.5331], ["N", 0.1667, 0.3333, 0.5331], ["N", 0.3333, 0.6667, 0.5331], ["N", 0.3333, 0.1667, 0.5331], ["N", 0.5, 0.5, 0.5331], ["N", 0.6667, 0.8333, 0.5331], ["N", 0.5, 0.0, 0.5331], ["N", 0.6667, 0.3333, 0.5331], ["N", 0.8333, 0.6667, 0.5331], ["N", 0.8333, 0.1667, 0.5331], ["Ga", 0.0, 0.5, 0.4911], ["Ga", 0.1667, 0.8333, 0.4911], ["Ga", 0.0, 0.0, 0.4911], ["Ga", 0.1667, 0.3333, 0.4911], ["Ga", 0.3333, 0.6667, 0.4911], ["Ga", 0.3333, 0.1667, 0.4911], ["Ga", 0.5, 0.5, 0.4911], ["Ga", 0.6667, 0.8333, 0.4911], ["Ga", 0.5, 0.0, 0.4911], ["Ga", 0.6667, 0.3333, 0.4911], ["Ga", 0.8333, 0.6667, 0.4911], ["Ga", 0.8333, 0.1667, 0.4911], ["N", 0.1667, 0.6667, 0.4773], ["N", 0.3333, 1.0, 0.4773], ["N", 0.1667, 0.1667, 0.4773], ["N", 0.3333, 0.5, 0.4773], ["N", 0.5, 0.8333, 0.4773], ["N", 0.5, 0.3333, 0.4773], ["N", 0.6667, 0.6667, 0.4773], ["N", 0.8333, 1.0, 0.4773], ["N", 0.6667, 0.1667, 0.4773], ["N", 0.8333, 0.5, 0.4773], ["N", 0.0, 0.8333, 0.4773], ["N", 1.0, 0.3333, 0.4773], ["Ga", 0.1667, 0.6667, 0.4353], ["Ga", 0.3333, 1.0, 0.4353], ["Ga", 0.1667, 0.1667, 0.4353], ["Ga", 0.3333, 0.5, 0.4353], ["Ga", 0.5, 0.8333, 0.4353], ["Ga", 0.5, 0.3333, 0.4353], ["Ga", 0.6667, 0.6667, 0.4353], ["Ga", 0.8333, 1.0, 0.4353], ["Ga", 0.6667, 0.1667, 0.4353], ["Ga", 0.8333, 0.5, 0.4353], ["Ga", 0.0, 0.8333, 0.4353], ["Ga", 1.0, 0.3333, 0.4353], ["N", 0.0, 0.5, 0.4215], ["N", 0.1667, 0.8333, 0.4215], ["N", 0.0, 0.0, 0.4215], ["N", 0.1667, 0.3333, 0.4215], ["N", 0.3333, 0.6667, 0.4215], ["N", 0.3333, 0.1667, 0.4215], ["N", 0.5, 0.5, 0.4215], ["N", 0.6667, 0.8333, 0.4215], ["N", 0.5, 0.0, 0.4215], ["N", 0.6667, 0.3333, 0.4215], ["N", 0.8333, 0.6667, 0.4215], ["N", 0.8333, 0.1667, 0.4215], ["Ga", 0.0, 0.5, 0.3795], ["Ga", 0.1667, 0.8333, 0.3795], ["Ga", 0.0, 0.0, 0.3795], ["Ga", 0.1667, 0.3333, 0.3795], ["Ga", 0.3333, 0.6667, 0.3795], ["Ga", 0.3333, 0.1667, 0.3795], ["Ga", 0.5, 0.5, 0.3795], ["Ga", 0.6667, 0.8333, 0.3795], ["Ga", 0.5, 0.0, 0.3795], ["Ga", 0.6667, 0.3333, 0.3795], ["Ga", 0.8333, 0.6667, 0.3795], ["Ga", 0.8333, 0.1667, 0.3795], ["N", 0.1667, 0.6667, 0.3658], ["N", 0.3333, 1.0, 0.3658], ["N", 0.1667, 0.1667, 0.3658], ["N", 0.3333, 0.5, 0.3658], ["N", 0.5, 0.8333, 0.3658], ["N", 0.5, 0.3333, 0.3658], ["N", 0.6667, 0.6667, 0.3658], ["N", 0.8333, 1.0, 0.3658], ["N", 0.6667, 0.1667, 0.3658], ["N", 0.8333, 0.5, 0.3658], ["N", 0.0, 0.8333, 0.3658], ["N", 1.0, 0.3333, 0.3658], ["H", 0.3333, 1.0, 0.3438], ["H", 0.1667, 0.1667, 0.3438], ["H", 0.3333, 0.5, 0.3438], ["H", 0.5, 0.8333, 0.3438], ["H", 0.6667, 0.6667, 0.3438], ["H", 0.6667, 0.1667, 0.3438], ["H", 0.8333, 0.5, 0.3438], ["H", 0.0, 0.8333, 0.3438], ["H", 1.0, 0.3333, 0.3438], ["Ga", 0.0002, 0.5, 0.0035], ["Ga", 0.1649, 0.8304, 0.9986], ["Ga", 0.9992, 0.9975, 0.9999], ["Ga", 0.1622, 0.3256, 0.0003], ["Ga", 0.3333, 0.667, 0.0011], ["Ga", 0.3278, 0.1591, 0.9958], ["Ga", 0.5007, 0.4971, 0.0059], ["Ga", 0.6685, 0.8339, 0.9997], ["Ga", 0.5031, 1.0, 0.0004], ["Ga", 0.6771, 0.3316, 0.9972], ["Ga", 0.8358, 0.6672, 0.0015], ["Ga", 0.8334, 0.1611, 0.0003], ["N", 0.1683, 0.6683, 0.015], ["N", 0.3328, 0.9978, 0.0123], ["N", 0.1684, 0.1629, 0.014], ["N", 0.332, 0.4965, 0.0132], ["N", 0.5012, 0.8315, 0.0138], ["N", 0.5021, 0.3278, 0.0102], ["N", 0.6658, 0.6651, 0.0142], ["N", 0.8344, 0.997, 0.0149], ["N", 0.6697, 0.1673, 0.0143], ["N", 0.8306, 0.4983, 0.0146], ["N", 0.0031, 0.8336, 0.0143], ["N", 0.9991, 0.3307, 0.0141], ["Ga", 0.167, 0.6682, 0.0562], ["Ga", 0.3326, 0.9995, 0.0547], ["Ga", 0.1669, 0.1653, 0.0554], ["Ga", 0.3315, 0.4994, 0.0561], ["Ga", 0.5007, 0.8339, 0.0556], ["Ga", 0.5002, 0.3297, 0.055], ["Ga", 0.6681, 0.6684, 0.0564], ["Ga", 0.834, 0.0001, 0.0559], ["Ga", 0.6675, 0.1671, 0.0556], ["Ga", 0.832, 0.4993, 0.056], ["Ga", 0.0014, 0.8343, 0.0557], ["Ga", 0.9993, 0.3321, 0.0559], ["N", 0.0, 0.5, 0.0695], ["N", 0.1667, 0.8333, 0.0695], ["N", 0.0, 0.0, 0.0695], ["N", 0.1667, 0.3333, 0.0695], ["N", 0.3333, 0.6667, 0.0695], ["N", 0.3333, 0.1667, 0.0695], ["N", 0.5, 0.5, 0.0695], ["N", 0.6667, 0.8333, 0.0695], ["N", 0.5, 0.0, 0.0695], ["N", 0.6667, 0.3333, 0.0695], ["N", 0.8333, 0.6667, 0.0695], ["N", 0.8333, 0.1667, 0.0695], ["Ga", 0.0, 0.5, 0.1116], ["Ga", 0.1667, 0.8333, 0.1116], ["Ga", 0.0, 0.0, 0.1116], ["Ga", 0.1667, 0.3333, 0.1116], ["Ga", 0.3333, 0.6667, 0.1116], ["Ga", 0.3333, 0.1667, 0.1116], ["Ga", 0.5, 0.5, 0.1116], ["Ga", 0.6667, 0.8333, 0.1116], ["Ga", 0.5, 0.0, 0.1116], ["Ga", 0.6667, 0.3333, 0.1116], ["Ga", 0.8333, 0.6667, 0.1116], ["Ga", 0.8333, 0.1667, 0.1116], ["N", 0.1667, 0.6667, 0.1253], ["N", 0.3333, 1.0, 0.1253], ["N", 0.1667, 0.1667, 0.1253], ["N", 0.3333, 0.5, 0.1253], ["N", 0.5, 0.8333, 0.1253], ["N", 0.5, 0.3333, 0.1253], ["N", 0.6667, 0.6667, 0.1253], ["N", 0.8333, 1.0, 0.1253], ["N", 0.6667, 0.1667, 0.1253], ["N", 0.8333, 0.5, 0.1253], ["N", 0.0, 0.8333, 0.1253], ["N", 1.0, 0.3333, 0.1253], ["Ga", 0.1667, 0.6667, 0.1674], ["Ga", 0.3333, 1.0, 0.1674], ["Ga", 0.1667, 0.1667, 0.1674], ["Ga", 0.3333, 0.5, 0.1674], ["Ga", 0.5, 0.8333, 0.1674], ["Ga", 0.5, 0.3333, 0.1674], ["Ga", 0.6667, 0.6667, 0.1674], ["Ga", 0.8333, 1.0, 0.1674], ["Ga", 0.6667, 0.1667, 0.1674], ["Ga", 0.8333, 0.5, 0.1674], ["Ga", 0.0, 0.8333, 0.1674], ["Ga", 1.0, 0.3333, 0.1674], ["N", 0.0, 0.5, 0.1811], ["N", 0.1667, 0.8333, 0.1811], ["N", 0.0, 0.0, 0.1811], ["N", 0.1667, 0.3333, 0.1811], ["N", 0.3333, 0.6667, 0.1811], ["N", 0.3333, 0.1667, 0.1811], ["N", 0.5, 0.5, 0.1811], ["N", 0.6667, 0.8333, 0.1811], ["N", 0.5, 0.0, 0.1811], ["N", 0.6667, 0.3333, 0.1811], ["N", 0.8333, 0.6667, 0.1811], ["N", 0.8333, 0.1667, 0.1811], ["Ga", 0.0, 0.5, 0.2231], ["Ga", 0.1667, 0.8333, 0.2231], ["Ga", 0.0, 0.0, 0.2231], ["Ga", 0.1667, 0.3333, 0.2231], ["Ga", 0.3333, 0.6667, 0.2231], ["Ga", 0.3333, 0.1667, 0.2231], ["Ga", 0.5, 0.5, 0.2231], ["Ga", 0.6667, 0.8333, 0.2231], ["Ga", 0.5, 0.0, 0.2231], ["Ga", 0.6667, 0.3333, 0.2231], ["Ga", 0.8333, 0.6667, 0.2231], ["Ga", 0.8333, 0.1667, 0.2231], ["N", 0.1667, 0.6667, 0.2369], ["N", 0.3333, 1.0, 0.2369], ["N", 0.1667, 0.1667, 0.2369], ["N", 0.3333, 0.5, 0.2369], ["N", 0.5, 0.8333, 0.2369], ["N", 0.5, 0.3333, 0.2369], ["N", 0.6667, 0.6667, 0.2369], ["N", 0.8333, 1.0, 0.2369], ["N", 0.6667, 0.1667, 0.2369], ["N", 0.8333, 0.5, 0.2369], ["N", 0.0, 0.8333, 0.2369], ["N", 1.0, 0.3333, 0.2369], ["H", 0.3333, 1.0, 0.2588], ["H", 0.1667, 0.1667, 0.2588], ["H", 0.3333, 0.5, 0.2588], ["H", 0.5, 0.8333, 0.2588], ["H", 0.6667, 0.6667, 0.2588], ["H", 0.6667, 0.1667, 0.2588], ["H", 0.8333, 0.5, 0.2588], ["H", 0.0, 0.8333, 0.2588], ["H", 1.0, 0.3333, 0.2588], ["O", 0.6647, 0.6951, 0.6876], ["B", 0.4413, 0.7926, 0.7228], ["Ti", 0.6191, 0.5819, 0.7184], ["O", 0.381, 0.8881, 0.7832], ["O", 0.7196, 0.0236, 0.9133], ["O", 0.9545, 0.6731, 0.8076], ["O", 0.4377, 0.4681, 0.7133], ["Ti", 0.788, 0.2986, 0.8297], ["O", 0.2946, 0.126, 0.6429], ["O", 0.4205, 0.1717, 0.845], ["O", 0.4009, 0.4069, 0.8439], ["O", 0.2947, 0.1413, 0.9566], ["O", 0.941, 0.8181, 0.8623], ["N", 0.1739, 0.107, 0.856], ["O", 0.8541, 0.8387, 0.915], ["N", 0.5987, 0.7452, 0.8712], ["Ti", 0.2355, 0.2707, 0.8285], ["Ti", 0.8893, 0.4464, 0.9328], ["O", 0.9904, 0.1098, 0.9116], ["B", 0.4162, 0.8626, 0.6474], ["O", 0.1172, 0.5409, 0.774], ["Ti", 0.6408, 0.776, 0.7827], ["Ti", 0.5207, 0.6887, 0.6639], ["O", 0.675, 0.8255, 0.6429], ["O", 0.2522, 0.5771, 0.8744], ["N", 0.7139, 0.1654, 0.8605], ["O", 0.3314, 0.7009, 0.7418], ["B", 0.5394, 0.819, 0.8659], ["O", 0.4769, 0.2483, 0.7641], ["Ti", 0.1756, 0.6614, 0.942], ["O", 0.9349, 0.8577, 0.6966], ["O", 0.1505, 0.6732, 0.6962], ["O", 0.0965, 0.7186, 0.8643], ["O", 0.7666, 0.5115, 0.7596], ["Ti", 0.0172, 0.9945, 0.8809], ["Ti", 0.9211, 0.6353, 0.8457], ["O", 0.0709, 0.1961, 0.6951], ["O", 0.6472, 0.6781, 0.7521], ["Ti", 0.1108, 0.4724, 0.8429], ["O", 0.0981, 0.7429, 0.7528], ["O", 0.0189, 0.9618, 0.7411], ["N", 0.6488, 0.3437, 0.8178], ["Ti", 0.8208, 0.9632, 0.9379], ["O", 0.9416, 0.6216, 0.9175], ["O", 0.7381, 0.5086, 0.7095], ["O", 0.7737, 0.1329, 0.7], ["Ti", 0.2678, 0.7621, 0.8678], ["N", 0.9218, 0.2184, 0.7486], ["O", 0.5976, 0.3316, 0.88], ["Ti", 0.5632, 0.3992, 0.8478], ["O", 0.4611, 0.6877, 0.7935], ["O", 0.2725, 0.0369, 0.7688], ["O", 0.1452, 0.2902, 0.9622], ["N", 0.9337, 0.466, 0.8441], ["Ti", 0.748, 0.2509, 0.6692], ["O", 0.1506, 0.8064, 0.641], ["B", 0.767, 0.5199, 0.6477], ["O", 0.2763, 0.7894, 0.9107], ["O", 0.3088, 0.6622, 0.9621], ["Ti", 0.1586, 0.6663, 0.657], ["O", 0.2392, 0.6712, 0.8262], ["Ti", 0.1608, 0.1743, 0.9378], ["Ti", 0.962, 0.786, 0.9354], ["Ti", 0.1761, 0.4163, 0.8983], ["O", 0.4563, 0.7415, 0.6976], ["O", 0.7104, 0.9677, 0.7779], ["O", 0.006, 0.5289, 0.965], ["Ti", 0.2597, 0.3111, 0.7155], ["O", 0.1562, 0.4316, 0.7198], ["O", 0.529, 0.0247, 0.9621], ["Ti", 0.4529, 0.0269, 0.7549], ["O", 0.7397, 0.7825, 0.8135], ["O", 0.2965, 0.2041, 0.6907], ["N", 0.5292, 0.9336, 0.7329], ["O", 0.047, 0.5131, 0.6384], ["Ti", 0.3082, 0.7058, 0.7887], ["O", 0.8176, 0.1294, 0.9614], ["Ti", 0.3938, 0.0973, 0.6803], ["O", 0.2562, 0.3132, 0.911], ["Ti", 0.675, 0.1359, 0.9393], ["O", 0.473, 0.885, 0.8607], ["O", 0.826, 0.2865, 0.912], ["N", 0.4677, 0.998, 0.6462], ["Ti", 0.9659, 0.59, 0.7751], ["O", 0.1292, 0.9702, 0.9143], ["O", 0.8013, 0.9294, 0.7245], ["B", 0.9185, 0.9191, 0.7208], ["O", 0.2627, 0.237, 0.7482], ["B", 0.7274, 0.0955, 0.7861], ["O", 0.915, 0.3748, 0.6849], ["O", 0.4777, 0.5401, 0.6427], ["B", 0.3239, 0.1896, 0.7701], ["N", 0.0424, 0.3149, 0.8721], ["O", 0.5692, 0.2018, 0.6887], ["O", 0.7921, 0.1719, 0.6412], ["Ti", 0.6537, 0.3238, 0.7785], ["O", 0.8623, 0.9983, 0.8642], ["N", 0.1227, 0.3542, 0.8147], ["Ti", 0.844, 0.8248, 0.6617], ["O", 0.1669, 0.2965, 0.6406], ["O", 0.2918, 0.2248, 0.7974], ["B", 0.814, 0.5048, 0.7314], ["Ti", 0.7311, 0.0404, 0.734], ["O", 0.8309, 0.1727, 0.8059], ["O", 0.9357, 0.5023, 0.733], ["Ti", 0.9934, 0.3245, 0.7817], ["Ti", 0.1473, 0.1515, 0.6598], ["O", 0.5094, 0.1012, 0.9132], ["Ti", 0.5364, 0.1439, 0.8742], ["O", 0.8458, 0.6875, 0.9632], ["N", 0.3129, 0.9917, 0.8769], ["N", 0.6453, 0.1451, 0.7712], ["Ti", 0.7586, 0.7861, 0.8522], ["O", 0.688, 0.8408, 0.9611], ["O", 0.8686, 0.3939, 0.7879], ["N", 0.712, 0.383, 0.6441], ["O", 0.7261, 0.3279, 0.9582], ["N", 0.9846, 0.9857, 0.6439], ["Ti", 0.968, 0.2756, 0.7086], ["Ti", 0.1464, 0.5895, 0.7286], ["Ti", 0.8518, 0.1554, 0.8837], ["O", 0.7279, 0.5863, 0.8509], ["N", 0.8259, 0.6587, 0.6432], ["O", 0.0887, 0.4889, 0.9213], ["O", 0.99, 0.9909, 0.9603], ["N", 0.3581, 0.7205, 0.6438], ["Ti", 0.3055, 0.9727, 0.9158], ["B", 0.2916, 0.087, 0.858], ["O", 0.1504, 0.8127, 0.9578], ["Ti", 0.1645, 0.9256, 0.7395], ["N", 0.3193, 0.9891, 0.7149]]}, "definitions": "The barrier for holes is the channel's valence edge less the insulator's, and that for electrons is the insulator's conduction edge less the channel's. By our own rule, the glass's valence edge passes over one filled level for every 20 anions, which in oxides usually puts it 0.2 to 0.7 eV under the highest, and with nitrogen can put it further. Its conduction edge passes over up to as many empty levels that are spread over fewer than ten atoms.", "run_times": ["r²SCAN and HSE06 on the channel's crystal (4 atoms): 11 s on 16 vCPUs (Intel Xeon).", "melt, quench and vibrations of the glass with PET-MAD, 6 runs (109 atoms): 2,207 to 2,312 s each on 4 vCPUs (AMD EPYC).", "r²SCAN relaxation of the glass in the DFT code, 6 runs (109 atoms): 179 to 1,024 s each on 16 vCPUs (AMD EPYC, Intel Xeon).", "levels of the glass in the DFT code, once with HSE06 and twice with dielectric-dependent PBE0, 6 runs (109 atoms): 311 to 602 s each on 16 vCPUs (AMD EPYC, Intel Xeon).", "melt and quench of the insulator on the channel with PET-MAD, 10 runs (299 atoms): 1,542 to 3,973 s each on 16 vCPUs (AMD EPYC).", "r²SCAN relaxation of the stack in the DFT code, 10 runs (389 atoms): 421 to 903 s each on 16 vCPUs (AMD EPYC, Intel Xeon)."]}